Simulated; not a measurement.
{"formula": "Ag2SnTeS2", "space_group": "Imm2", "property": "point defect", "of": {"defect": "S vacancy"}, "method": {"name": "r²SCAN+rVV10 supercell at one k-point, searched from several starting structures in PBEsol, corrected for its size, and set against HSE06's band edges", "program": "VASP 6.6.1, with our DFT code for the band edges and the permittivity, and pydefect 0.10.1 for the correction", "known_error": "Seven anion vacancies' levels were 0.6 eV from measured ones on average; formation energies were 0.5 eV off for Schottky and Frenkel pairs, nearly all in halides, and a like calculation of neutral oxygen vacancies was 0.8 eV off."}, "notes": ["The remaining notes are on the crystal's structure and ground state.", "r²SCAN+rVV10 puts Cu's and Ag's filled d levels too high, so such a compound's gap is typically 0.6 to 1.1 eV too narrow, and can close."], "caution": "Some of these results are doubtful; see the notes after them.", "structure": {"cell": {"a": 4.295, "b": 12.346, "c": 6.053}, "sites": [["Ag", "4d", 0, 0.3155, 0], ["Sn", "2a", 0, 0, 0.0825], ["Te", "2b", 0, 0.5, 0.284], ["S", "4d", 0, 0.1661, 0.286]], "relaxed_in": "r²SCAN+rVV10", "starting_structure": "a calculated one, made by putting other elements into a structure from the Materials Project or the Crystallography Open Database and relaxing it with the learned potential PET-OMat"}, "values": {"stable_charges": null, "transition_levels": null, "formation_energy_with_fermi_level_at_valence_band_top_eV": null, "formation_energy_with_fermi_level_in_mid_gap_eV": null}, "ground_state": {"method": "r²SCAN+rVV10", "program": "our DFT code", "energy_above_hull_meV_per_atom": 67, "magnetic_order": "none"}, "notes_on_the_results": {"notes": ["Charges from +2 to 0 were calculated, in a supercell of 48 atoms whose images lie 10.5 Å apart. There, at one mean-value k-point, away from Γ, VASP relaxed six defect structures with PBEsol, and then, with r²SCAN+rVV10, the best at each charge that the defect held. A relaxation stops, often at its first step in the second functional, once it is predicted to gain under 4 meV more in the first or 8 meV in the second, and that gain is counted. One that runs out of steps may have up to 50 meV left. The size correction (after Kumagai and Oba) uses a static permittivity of 10.4 to 12.3 by axis, from our DFT code's perturbation theory with r²SCAN. That functional gives this crystal a direct gap of only 0.37 eV, so the permittivity is a rough one, from a coarse k-mesh that avoids the points of high symmetry.", "The band edges are HSE06's, by our DFT code, 0.9 eV apart. Aligned by the mean electrostatic potential, HSE06's valence-band top lies 0.42 eV below r²SCAN+rVV10's, and its conduction-band bottom 0.20 eV above r²SCAN+rVV10's, whose gap is 0.33 eV with the supercell's settings. These values leave out spin–orbit coupling, which hardly changes the ground state's gap. Unless it is said below, a deep level stays put while those edges move, so its depth changes by that edge's shift.", "The defect's levels aren't settled, since at a charge of 0 the whole cell rearranged. Started from the same rearrangement, the perfect supercell gains nothing that matters in PBEsol, so the rearrangement is the defect's own, and reaches too far for this cell.", "These further numbers aren't settled. A state at a charge of 0 isn't counted, since the whole cell rearranged. r²SCAN+rVV10 has only that state, and so no level. The formation energy in mid-gap is then 0.65 eV, under the conditions of growth that favour the defect most."]}, "run_times": {"this_property": ["Our DFT code, r²SCAN single point, 2 runs (6 atoms): 9 s (72 k-points) and 19 s (243 k-points) on 4 vCPUs.", "Our DFT code, r²SCAN single point with band energies, 5 runs (6 atoms, 135 k-points): from 8 s (bands at 8 k-points) to 14 s (bands at 5 k-points) on 4 vCPUs, summing to 51 s.", "Our DFT code, HSE06 single point with band energies (6 atoms, 135 k-points, bands at 4 k-points): 50 s on 16 vCPUs (AMD EPYC).", "Our DFT code, HSE06 single point (6 atoms, 135 k-points): 38 s on 16 vCPUs (AMD EPYC).", "Our DFT code, r²SCAN DFPT permittivity and Born charges with their ground state (6 atoms, 48 k-points): 2.9 min on 4 vCPUs (Intel Xeon 6975P-C).", "Our DFT code, r²SCAN DFPT Γ-point phonons with their ground state (6 atoms, 48 k-points): 12 min on 4 vCPUs (Intel Xeon Platinum 8488C).", "pydefect, finite-size charge corrections, 3 runs: 2 to 3 s each on 4 vCPUs (AMD EPYC), summing to 8 s.", "Its runs, timed or not, include those on the perfect crystal, and any on an element, but not those behind its hull of competing phases."]}}